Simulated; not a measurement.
{"formula": "La2Ni4AuGe3", "space_group": "P-4m2", "property": "electric field gradients and quadrupole couplings", "method": {"name": "r²SCAN", "program": "our DFT code", "known_error": "These runs use's own PAW data, which differ from the ground state's."}, "notes": ["The gradients are for atoms at rest. Vzz is the tensor's principal value of largest size. A coupling is the size of eQVzz/h, for the isotope's tabulated quadrupole moment Q (Stone, IAEA, INDC(NDS)-0833, 2021). A site's number counts its element's sites in the structure's order.", "Spin–orbit coupling is left out, which can move the gradients at and beside Au. In our tests it moved some heavy elements' by next to nothing, and Bi's in Bi₂Se₃ by over half."], "caution": "Some of these results are doubtful; see the notes after them.", "values": {"sites": {"La": {"Vzz_1e21_V_per_m2": -2.85, "asymmetry": 0.46, "isotope": "139La", "quadrupole_coupling_size_MHz": 14.2, "highest_NQR_line_MHz": 2.98}, "Ni1": {"Vzz_1e21_V_per_m2": 0.38, "asymmetry": 0.0, "isotope": "61Ni", "quadrupole_coupling_size_MHz": 1.49, "highest_NQR_line_MHz": 0.745}, "Ni2": {"Vzz_1e21_V_per_m2": 1.39, "asymmetry": 0.0, "isotope": "61Ni", "quadrupole_coupling_size_MHz": 5.45, "highest_NQR_line_MHz": 2.72}, "Ni3": {"Vzz_1e21_V_per_m2": -0.95, "asymmetry": 0.16, "isotope": "61Ni", "quadrupole_coupling_size_MHz": 3.7, "highest_NQR_line_MHz": 1.86}, "Au": {"Vzz_1e21_V_per_m2": 15.4, "asymmetry": 0.0, "Vzz_axis": "along c", "isotope": "197Au", "quadrupole_coupling_size_MHz": 204, "highest_NQR_line_MHz": 102}, "Ge1": {"Vzz_1e21_V_per_m2": -7.45, "asymmetry": 0.0, "isotope": "73Ge", "quadrupole_coupling_size_MHz": 35.3, "highest_NQR_line_MHz": 5.89}, "Ge2": {"Vzz_1e21_V_per_m2": -0.97, "asymmetry": 0.84, "isotope": "73Ge", "quadrupole_coupling_size_MHz": 4.6, "highest_NQR_line_MHz": 0.721}}}, "structure": {"cell": {"a": 4.249, "c": 9.689}, "sites": [["La", "2g", 0, 0.5, 0.2467], ["Ni", "1a", 0, 0, 0], ["Ni", "1b", 0.5, 0.5, 0], ["Ni", "2g", 0, 0.5, 0.6379], ["Au", "1c", 0.5, 0.5, 0.5], ["Ge", "1d", 0, 0, 0.5], ["Ge", "2g", 0, 0.5, 0.8815]], "relaxed_in": "r²SCAN", "starting_structure": "a calculated one from the Alexandria database"}, "ground_state": {"method": "r²SCAN", "program": "our DFT code", "energy_above_hull_meV_per_atom": 48, "magnetic_order": "none"}, "notes_on_the_results": {"notes": ["By Löwdin's projections in our DFT code, Au's d orbitals hold 9.61 electrons, and dxy + dx²−y² − (dxz + dyz)/2 − dz² is +0.01, with z along the axis of Vzz. These counts move charge from anions to cations, so they compare only between sites with like neighbours, and to about 0.03 electron. A positive imbalance makes Vzz more positive, but uneven p orbitals, which aren't counted, often outweigh it.", "The gradient at Au is less sure than the known error says. Those of linear gold(I) were 11 to 38% too small, and those of square-planar gold(III) up to 1.9 mm/s off, most of all where the measured one is near zero.", "The gradient at Ni1, Ni2 and Ni3 is less sure than the known error says. In our repeats of gradients over 0.3 × 10²¹ V/m² that passed our other checks, our DFT code's and VASP's sizes differed by over a quarter at 17 of 48 sites of Ni, against 4% of the sites of most other elements.", "At La, Ni1, Ni2, Ni3, Ge1 and Ge2, a coarser mesh of k-points may change the gradient by up to a quarter, or by 0.04 × 10²¹ V/m² where it is small.", "Where the asymmetry is near 1, Vzz's sign and axis say little."]}, "run_times": {"this_property": ["Our DFT code, r²SCAN single point with electric field gradients (10 atoms, 2,250 k-points): 4.0 min on 4 vCPUs (Intel Xeon).", "Our DFT code, r²SCAN single point with electric field gradients on a coarser k-mesh as a check (10 atoms, 1,152 k-points): 2.3 min on 4 vCPUs (Intel Xeon).", "Our DFT code, r²SCAN single point (10 atoms, 486 k-points): 78 s on 4 vCPUs (Intel Xeon).", "Together these used 31 vCPU-minutes."]}}